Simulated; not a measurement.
{"formula": "Cs3RbAu6S5", "space_group": "P31m", "property": "refractive index and optical absorption", "method": {"name": "r²SCAN+rVV10 by independent particles, moved to HSE06's gap, without excitons, local fields, phonons or spin–orbit coupling", "program": "dft", "known_error": "In our tests on 54 crystals with direct gaps over 1.2 eV, it missed the refractive index measured below the gap by 3% on average, while Abbe numbers were about a quarter too high, and absorption near the edge was often only half the measured."}, "notes": ["If p, d or f levels of Au form a band edge, spin–orbit coupling mixes them, which can brighten a weak or forbidden transition, though not one that parity forbids, and can shrink the spread between polarisations.", "The onsets share the error of HSE06's gap. In our tests on 150 semiconductors to which it gave 1 to 4 eV, HSE06 missed the measured gap by 0.3 eV on average, and was up to about 1 eV too narrow in ionic ones.", "Coordinates of k are in the reciprocal axes of the conventional cell.", "The remaining notes are on the crystal's structure and ground state.", "The gap in r²SCAN+rVV10 is typically 20 to 30% too narrow, by our tests."], "caution": "Some of these results are doubtful; see the notes after them.", "values": {"refractive_index_at_long_wavelengths": 2.19, "electronic_permittivity": 4.81, "refractive_index_at_589_nm": 2.3, "refractive_index_at_589_nm_by_polarisation": {"across c": 2.37, "along c": 2.16}, "birefringence_at_long_wavelengths": 0.177, "birefringence_at_589_nm": 0.212, "abbe_number": 14, "onset_of_direct_absorption_at_1_per_μm_eV": 3.34, "onset_above_band_gap_eV": 0.26, "onset_of_direct_absorption_at_10_per_μm_eV": 3.93, "direct_absorption_at_589_nm_per_μm": 0, "efficiency_of_an_ideal_solar_cell_0.5_μm_thick_by_direct_absorption_percent": 2.1}, "structure": {"cell": {"a": 10.279, "c": 5.075}, "sites": [["Cs", "3c", 0.4018, 0, 0], ["Rb", "1a", 0, 0, 0.2799], ["Au", "6d", 0.1702, 0.7211, 0.5214], ["S", "2b", "1/3", "2/3", 0.2966], ["S", "3c", 0.7626, 0, 0.75]], "relaxed_in": "r²SCAN+rVV10", "starting_structure": "a calculated one, made by putting other elements into a structure from the Materials Project or the Crystallography Open Database and relaxing it with the learned potential PET-OMat"}, "ground_state": {"method": "r²SCAN+rVV10", "program": "dft", "energy_above_hull_meV_per_atom": 8, "magnetic_order": "none"}, "notes_on_the_results": {"notes": ["Every transition is moved up by 0.63 eV, which makes the least direct gap 3.12 eV, as in HSE06. The band gap in HSE06 is 3.08 eV, and without phonons nothing is absorbed between the two.", "The transition across r²SCAN+rVV10's least direct gap, at a point near k = (0.64, −0.32, 0.02), is weak: its Kane energy 2|p|²/m is 0.08 eV, as a mean over polarisations (0.12 across c and 0.00 along c). That is summed over the 2 transitions within about 0.03 eV of the lowest. The first transition at that point whose mean Kane energy is 1 eV or more lies 0.68 eV higher.", "Some polarisation reaches 1 per μm at 3.28 eV, and at 3.44 eV all of them do, a spread of 0.16 eV. By axis, it is first reached at 3.44 eV across c and 3.28 eV along c.", "Up to 10 eV, the mean ε₂, smoothed by 0.1 eV, has peaks of 6.7 at 4.8 eV, 7.7 at 5.7 eV and 6.6 at 6.4 eV.", "Sunlight (AM1.5G) offers 1.4 mA/cm² above the band gap of 3.08 eV, of which a film 500 nm thick on a mirror, with no reflection at its front, absorbs 0.8. With only the radiative loss of a perfect absorber with that gap, a film's efficiency would be 2.1%.", "Spin–orbit coupling, which is left out, narrows the least direct gap by 0.09 eV, and may move the onsets by as much."]}, "run_times": {"this_property": ["HSE06 single point with band energies (15 atoms, 24 k-points, bands at 1 k-point): 25 s on 16 vCPUs (AMD EPYC).", "r²SCAN+rVV10 single point with independent-particle optics (15 atoms, 54 k-points, 171 bands, k·p interpolation between the k-points): 68 s on 4 vCPUs (AMD EPYC).", "r²SCAN+rVV10 single point with independent-particle optics (15 atoms, 54 k-points, 1 k-point for the optics, 29 empty bands): 2.4 min on 4 vCPUs (Intel Xeon).", "Together these used 21 vCPU-minutes."]}}